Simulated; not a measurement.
{"formula": "GeO2", "space_group": "C2", "property": "effective masses", "method": {"name": "r²SCAN without spin–orbit coupling or phonons, as the bare bands' conductivity masses, averaged over each edge's carriers at 300 K", "program": "The DFT code and BoltzTraP2 26.3.1", "known_error": "We have no test on bands as narrow as its holes', whose masses depend strongly on the functional, and whose real carriers often hop as small polarons, while in our tests the electrons' masses of 12 semiconductors were 8% off HSE06's."}, "notes": ["A carrier's mass is the harmonic mean over directions.", "The distance to the next band is the least at one k-point, among the states within 0.1 eV of the edge.", "Coordinates of k are in the reciprocal axes of the conventional cell.", "The remaining notes are on the crystal's structure and ground state.", "The gap in r²SCAN is typically 20 to 30% too narrow, by our tests."], "values": {"electron_mass_mₑ": 0.49, "electron_masses_by_direction_mₑ": {"at 11° from [10−1]": 0.46, "across that direction": 0.51}, "electron_density_of_states_mass_mₑ": 0.49, "effective_density_of_conduction_states_at_300_K_per_cm3": 8.5e+18, "conduction_bottom_at": "Γ", "distance_to_the_next_conduction_band_eV": 1.68, "hole_mass_mₑ": 5.6, "hole_masses_by_direction_mₑ": {"at 2° from c": 2.3, "at 2° from the normal to the bc plane": 18, "along b": 21}, "hole_density_of_states_mass_mₑ": 6.7, "effective_density_of_valence_states_at_300_K_per_cm3": 4.3e+20, "valence_top_at": "zone-boundary point k = (0, 1, 0)", "distance_to_the_next_valence_band_eV": 0.02}, "structure": {"cell": {"a": 5.175, "b": 8.785, "c": 8.563, "beta": 93.3}, "sites": [["Ge", "4c", 0.042, 0, 0.1875], ["Ge", "4c", 0.0474, 0.6654, 0.3148], ["O", "2a", 0, 0.0759, 0], ["O", "2b", 0, 0.7378, 0.5], ["O", "4c", 0.0485, 0.809, 0.8172], ["O", "4c", 0.1283, 0.1138, 0.6871], ["O", "4c", 0.1356, 0.505, 0.7393]], "relaxed_in": "r²SCAN", "starting_structure": "a calculated one from the Alexandria database"}, "ground_state": {"method": "r²SCAN", "program": "dft", "energy_above_hull_meV_per_atom": 82, "magnetic_order": "none"}, "notes_on_the_results": {"notes": ["The remaining notes are on the crystal's structure and ground state.", "The crystal lies 82 meV per atom above another structure of this formula, one from the Materials Project in space group P4_2/mnm."]}, "run_times": {"this_property": ["r²SCAN single point with band energies, 5 runs (12 atoms, 48 k-points): from 10 s (bands at 88 k-points) to 22 s (bands at 255 k-points) on 16 vCPUs (AMD EPYC), summing to 88 s.", "BoltzTraP2, band interpolation and Boltzmann transport (12 atoms, 6 bands, 604 irreducible k-points): 10 s on 4 vCPUs (AMD EPYC).", "Together these used 24 vCPU-minutes."]}}